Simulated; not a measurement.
{"formula": "YB4", "space_group": "P4/mbm", "property": "surface energy and work function", "of": {"face": "(1 0 0)", "termination": "YB, with B at 0.65 Å beneath it as cut"}, "method": {"name": "r²SCAN on a slab", "program": "dft", "known_error": "In our r²SCAN tests, work functions were 0.2 eV too low on average and up to 0.7 (37 faces of 16 crystals), and five elements' mean surface energies within 21% of measurement; compounds' are untested."}, "notes": ["The surface stress is rough: in our test on one face of a metal, it went from 0.8 to 1.9 N/m with the mesh and the thickness.", "The cut breaks 56.1 Y–B (2.73 to 3.07 Å), 14.0 Y–Y (3.68 Å) and 7.0 B–B (1.72 Å) bonds per nm², for the two new faces together.", "The slab is bare and stoichiometric. A learned potential (PET-OMat) chose its cut and starting positions, from which r²SCAN relaxed it. A reconstruction may have been missed, and no other thickness was tried."], "values": {"surface_energy_J_per_m2": 2.6, "work_function_eV": 3.7, "tensile_surface_stress_averaged_over_directions_N_per_m": 1.1, "outer_atoms_move_out_from_slab_middle_A": {"B": 0.01, "Y": -0.06}}, "measured": ["Measured on YB4 (phase not stated): work function 3.45 eV (1890 K, effective work function, approximate, thermionic emission)."], "structure": {"cell": {"a": 7.103, "c": 4.018}, "sites": [["Y", "4g", 0.182, 0.682, 0], ["B", "4e", 0, 0, 0.2032], ["B", "4h", 0.4127, 0.9127, 0.5], ["B", "8j", 0.0385, 0.1757, 0.5]], "relaxed_in": "r²SCAN", "starting_structure": "a calculated one from the Materials Project", "slab": {"atoms": 40, "thickness_A": 14.2, "surface_cell": {"a": 4.02, "b": 7.1, "gamma": 90.0}}}, "ground_state": {"method": "r²SCAN", "program": "dft", "energy_above_hull_meV_per_atom": 0, "magnetic_order": "none"}, "run_times": {"this_property": ["The learned potential PET-OMat, first guess at the structure, which DFT may not use (20 atoms): 8 s on 4 vCPUs (Intel Xeon).", "The learned potential PET-OMat, screening and relaxations of candidate slabs, 4 runs: from 55 s (at most 112 atoms, 1 face) to 4.1 min (at most 112 atoms, 11 faces) on 16 vCPUs, summing to 9.0 min.", "r²SCAN relaxation in a fixed cell, 4 runs (cell with vacuum): from 3.3 min (40 atoms, 54 k-points, 7 steps) to 12 min (100 atoms, 16 k-points, 6 steps) on 16 vCPUs (AMD EPYC), summing to 31 min.", "r²SCAN single point, 7 runs: from 13 s (20 atoms, 1,120 k-points) to 3.6 min (100 atoms, 36 k-points, cell with vacuum) on 16 vCPUs (AMD EPYC), summing to 11 min.", "Together these used 14 vCPU-hours.", "These runs were for 4 cuts of its faces together."]}}